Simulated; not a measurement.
{"formula": "BaNi2P4", "space_group": "I4/mmm", "property": "surface energy and work function", "of": {"face": "(1 1 0)", "termination": "half a plane of Ba, with 2 P at 1.12 Å beneath it as cut"}, "method": {"name": "r²SCAN on a slab", "program": "dft", "known_error": "In our r²SCAN tests, work functions were 0.2 eV too low on average and up to 0.7 (37 faces of 16 crystals), and five elements' mean surface energies within 21% of measurement; compounds' are untested."}, "notes": ["The surface stress is rough: in our test on one face of a metal, it went from 0.8 to 1.9 N/m with the mesh and the thickness.", "The cut leaves half of one plane on each side, and a face that ends in a whole plane can have very different values.", "The cut breaks 30.1 Ba–P (3.28 to 3.68 Å) and 7.5 P–P (2.25 Å) bonds per nm², for the two new faces together.", "The slab is bare and stoichiometric. A learned potential (PET-OMat) chose its cut and starting positions, from which r²SCAN relaxed it. A reconstruction may have been missed, and no other thickness was tried."], "values": {"surface_energy_J_per_m2": 0.66, "work_function_eV": 2.82, "tensile_surface_stress_averaged_over_directions_N_per_m": -0.3, "outer_atoms_move_out_from_slab_middle_A": {"Ba": -0.37}}, "structure": {"cell": {"a": 6.538, "c": 5.744}, "sites": [["Ba", "2a", 0, 0, 0], ["Ni", "4d", 0, 0.5, 0.25], ["P", "8j", 0.257, 0.5, 0]], "relaxed_in": "r²SCAN", "starting_structure": "a calculated one from the Materials Project", "slab": {"atoms": 42, "thickness_A": 13.9, "surface_cell": {"a": 5.44, "b": 9.78, "gamma": 93.6}}}, "ground_state": {"method": "r²SCAN", "program": "dft", "energy_above_hull_meV_per_atom": 0, "magnetic_order": "none"}, "run_times": {"this_property": ["The learned potential PET-OMat, first guess at the structure, which DFT may not use (7 atoms): 10 s on 4 vCPUs (AMD EPYC).", "The learned potential PET-OMat, screening and relaxations of candidate slabs, 3 runs (at most 112 atoms): from 56 s (1 face) to 4.6 min (12 faces) on 16 vCPUs (AMD EPYC), summing to 6.6 min.", "r²SCAN relaxation in a fixed cell, 4 runs (cell with vacuum, 5 steps): from 42 s (28 atoms, 49 k-points) to 72 s (56 atoms, 30 k-points) on 16 vCPUs (AMD EPYC), summing to 3.7 min.", "r²SCAN single point, 6 runs: from 28 s (14 atoms, 1,008 k-points) to 70 s (42 atoms, 60 k-points, cell with vacuum) on 16 vCPUs (AMD EPYC), summing to 5.1 min.", "r²SCAN single point, 2 runs (7 atoms): 63 s (1,750 k-points) and 64 s (1,600 k-points) on 4 vCPUs (AMD EPYC).", "Together these used 4.3 vCPU-hours.", "These runs were for 4 cuts of its faces together."]}}